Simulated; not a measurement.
{"formula": "Na2AgNiBr6", "space_group": "P1", "property": "magnetic ground state among collinear orders", "method": {"name": "r²SCAN+U+rVV10 (U = 2.4 eV on Ni)", "program": "dft", "known_error": "On oxides and halides with a U in our tests, it told rightly whether a magnet has a net moment or is an antiferromagnet in 158 of 184, missed measured ordered moments by 0.3 μB on average, and gave an order to 10 of 11 that really have none. Its competing phases and elements may have used any of our builds. Put on one zero, their energies agreed within 0.13 meV per atom in nine of ten, but about one magnetic run in fifty ended in another state."}, "notes": ["The moments are spins alone, and a site's is that within a sphere whose radius is about 0.4 of its atom's shortest bond.", "A label such as Br1 counts that element's sites, in the structure's order.", "In our tests on five chlorides and bromides, the gap in r²SCAN with a U was up to 1.5 eV too narrow."], "caution": "Some of these results are doubtful; see the notes after them.", "structure": {"cell": {"a": 6.886, "b": 7.003, "c": 7.169, "alpha": 61.77, "beta": 89.78, "gamma": 62.52}, "sites": [["Na", "1a", 0, 0, 0], ["Na", "1a", 0.4872, 0.0208, 0.4845], ["Ag", "1a", 0.2886, 0.4259, 0.8907], ["Ni", "1a", 0.795, 0.4161, 0.3974], ["Br", "1a", 0.0447, 0.2936, 0.1564], ["Br", "1a", 0.1578, 0.293, 0.6515], ["Br", "1a", 0.432, 0.5274, 0.155], ["Br", "1a", 0.565, 0.5178, 0.6584], ["Br", "1a", 0.68, 0.8673, 0.1754], ["Br", "1a", 0.9078, 0.9615, 0.6245]], "relaxed_in": "r²SCAN+U+rVV10 (U = 2.4 eV on Ni)", "starting_structure": "a calculated one from the Alexandria database"}, "values": {"magnetic_order": "antiferromagnetic", "kind_of_order_is_decided_in_this_method": true, "net_moment_μB_per_formula_unit": 0.0, "site_moments_μB": {"Ag": [0.24, -0.24], "Ni": [1.56, -1.56], "Br1": [0.07, -0.07], "Br3": [0.07, -0.07], "Br2": [0.06, -0.06], "Br4": [0.07, -0.07]}, "list_of_orders": [{"order": "parallel spins", "energy_meV_per_magnetic_atom": 0}, {"order": "the ground state's order (spins opposed in 2/3 of the Ni–Ni pairs at 7.02 Å and 2/3 at 7.26 Å)", "energy_meV_per_magnetic_atom": 65}, {"order": "spins opposed in 2/3 of the Ni–Ni pairs at 7.02 Å and 1/3 at 7.26 Å", "energy_meV_per_magnetic_atom": 74}, {"order": "spins opposed in none of the Ni–Ni pairs at 7.02 Å and all at 7.26 Å", "energy_meV_per_magnetic_atom": 125}]}, "ground_state": {"method": "r²SCAN+U+rVV10", "program": "dft", "energy_above_hull_meV_per_atom": 71}, "notes_on_the_results": {"notes": ["By their coarse meshes of k-points, the list's energies can be several meV off.", "The crystal's relaxation began in space group R3 with 10 atoms in the primitive cell, and didn't keep that symmetry.", "Spins are parallel out to 6.89 Å, and opposed in all of the Ni–Ni pairs at 7.00 Å and in none at 7.17 Å. The spins form alternating (010) layers, 5.3 Å apart. The pairs that Br bridges at over 140° are Ag–Br–Ni at 4.96 Å (142 to 144°) and 5.00 Å (144°), all opposed; and Ag–Br–Ni at 5.22 Å (146°) and 5.33 Å (147°), all parallel. With its spins parallel, the net moment is 1.00 μB per formula unit, which counts the spin outside the spheres too.", "This is the lowest state found from 12 collinear starts. The list's distances and energies, per Ni, are from rougher runs with fewer k-points, on the structure to which parallel spins first relaxed. With the two compared states relaxed and with the full k-points, this state lies 2.0 meV per Ni below parallel spins. The list leaves out further states, from +111 up.", "This order ends lower than in the list, after a relaxation that strains the crystal by up to 5.0% and shifts atoms by up to 0.14 Å.", "The starting structure's symmetry leaves electrons in a partly filled degenerate level, which this order's lower symmetry splits. Parallel spins weren't found with the same distortion, so the small difference between the two may hold more than a coupling of the spins.", "The electrons with a U may settle in several states, and this is the lowest that a search found in this cell."]}}